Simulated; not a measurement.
{"formula": "Sr2Sc2Sb2S", "space_group": "I4/mmm", "property": "Mössbauer parameters", "of": {"nucleus": "121Sb"}, "method": {"name": "r²SCAN+rVV10", "program": "dft", "known_error": "In our tests its isomer shifts missed 16 measured ones by 0.5 mm/s on average, and its quadrupole couplings missed 83 measured ones of various elements, three of them Sb's, by 10% in the median."}, "notes": ["The parameters are for atoms at rest. Velocities are for the γ ray of 37.13 keV. The coupling is eQVzz, for the ground level's tabulated quadrupole moment Q of −543 mb (Stone, IAEA, INDC(NDS)-0833, 2021).", "The hyperfine field rests on the calculated magnetic order, leaves out its orbital and dipolar parts, and isn't given as a value. At Sb in Pd₂MnSb it was 15% too large (Phys. Rev. C 13, OSTI 7362589).", "The isomer shift is against InSb, from the density at the nucleus by a straight line that is fitted to the measured shifts of 16 sites. In our tests that line put InSb itself at +0.47 mm/s, and not at zero. How well it ranks similar crystals hasn't been tested.", "Spin–orbit coupling is left out, which can move the gradients at and beside Sb. In our tests it moved some heavy elements' by next to nothing, and Bi's in Bi₂Se₃ by over half.", "The gradients are those of the magnetic state, whose order, uneven filling of the orbitals or slight distortion can give a site a gradient or an asymmetry that the structure's symmetry forbids."], "caution": "The crystal's structure or ground state is in some doubt; see the notes after the results.", "structure": {"cell": {"a": 4.851, "c": 16.807}, "sites": [["Sr", "4e", 0, 0, 0.1736], ["Sc", "4c", 0, 0.5, 0], ["Sb", "4e", 0, 0, 0.376], ["S", "2a", 0, 0, 0]], "relaxed_in": "r²SCAN+rVV10", "starting_structure": "a calculated one from the Alexandria database"}, "values": {"sites": {"Sb": {"isomer_shift_mm_per_s": 1.51, "quadrupole_coupling_mm_per_s": 0.9, "Vzz_1e21_V_per_m2": -2.06, "asymmetry": 0, "Vzz_axis": "along c (towards a neighbouring Sr)", "contact_hyperfine_field_T": null}}}, "ground_state": {"method": "r²SCAN+rVV10", "program": "dft", "energy_above_hull_meV_per_atom": 96, "magnetic_order": "ferromagnetic"}, "notes_on_the_results": {"notes": ["At Sb the calculation gives a contact hyperfine field of −1.3 T, counted as positive along the crystal's net spin moment.", "By Löwdin's projections, Sb's valence shell holds 1.53 s and 4.08 p electrons, of which the p orbital along the axis of Vzz holds 1.38 electrons, and the two across it 1.35 each on average. These counts move charge from anions to cations, so they compare only between sites with like neighbours, and to about 0.03 electron. In our tests an imbalance of under 0.2 electron followed the gradient poorly. In a few test crystals an s electron was worth about −19 mm/s of shift, and a p electron +1.", "The remaining notes are on the crystal's structure and ground state.", "DFT often gives a metal weak moments that the real one lacks, so this one's may not be real."]}, "run_times": {"this_property": ["r²SCAN+rVV10 single point with electric field gradients, 2 runs (7 atoms, spin-polarised): 32 s (1,125 k-points) and 49 s (2,304 k-points) on 16 vCPUs (AMD EPYC).", "r²SCAN+rVV10 single point (7 atoms, 400 k-points, spin-polarised): 53 s on 4 vCPUs (AMD EPYC).", "Together these used 25 vCPU-minutes."]}}